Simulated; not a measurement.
{"formula": "InAl2N3", "space_group": "Cmc2_1", "property": "core-level binding energy in X-ray photoemission", "of": {"line": "N 1s"}, "method": {"name": "HSE06 without the valence electrons' spin–orbit coupling, with a core electron taken out of one atom in a supercell of 72 atoms, and the valence electrons relaxed (ΔSCF)", "program": "dft", "known_error": "In our tests without moments, this calculation in HSE06 missed 25 measured lines of B to Ti by 0.45 eV on average, mostly on the low side."}, "notes": ["The hole leaves the supercell charged. The DFT code adds 0.43 eV for its periodic images, with the electrons' permittivity of 5.0 to 5.2 that it gives in r²SCAN.", "Counted from the valence band's top, an energy tells as much of that top as of the atom's charge, and a spectrum that is counted from the Fermi level would lie higher.", "The sites of N are numbered as the structure lists them, and a value without a site is the mean over its atoms.", "The energies are the calculation's own, with no measured line to set their scale. In the supercell, the DFT code's search for a lower state of the electrons was off. Satellites, vibrations and surfaces are left out.", "The remaining notes are on the crystal's structure and ground state.", "The gap in r²SCAN is typically 20 to 30% too narrow, by our tests."], "structure": {"cell": {"a": 9.76, "b": 5.612, "c": 5.199}, "sites": [["In", "4a", 0, 0.178, 0], ["Al", "8b", 0.1717, 0.3368, 0.4945], ["N", "4a", 0, 0.2014, 0.5799], ["N", "8b", 0.185, 0.3514, 0.13]], "relaxed_in": "r²SCAN", "starting_structure": "a calculated one from the Materials Project"}, "values": {"binding_energy_from_the_valence_band_top_eV": 393.78, "binding_energy_from_the_valence_band_top_by_site_eV": {"N1": 393.8, "N2": 393.77}, "counted_from": "the valence band's top"}, "ground_state": {"method": "r²SCAN", "program": "dft", "energy_above_hull_meV_per_atom": 8, "magnetic_order": "none"}, "notes_on_the_results": {"notes": ["The same calculation in plain r²SCAN gives a mean of 394.77 eV. Part of that difference is the core's own, and alike in all of the element's crystals."]}, "run_times": {"this_property": ["HSE06 single point (12 atoms, 54 k-points): 9 s on 16 vCPUs (AMD EPYC).", "r²SCAN DFPT permittivity and Born charges with their ground state (12 atoms, 120 k-points, further k-points of its own for the field's response): 9 s on 16 vCPUs (AMD EPYC).", "pydefect, image-charge correction: 2 s on 4 vCPUs (Intel Xeon).", "HSE06 ΔSCF core-level binding energy from a ground state and a spin-polarised core-hole run (72 atoms, 9 k-points): 23 min on 16 vCPUs (AMD EPYC).", "HSE06 ΔSCF core-level binding energy from a ground state and a spin-polarised core-hole run (72 atoms, 9 k-points): 13 min on 32 vCPUs (AMD EPYC).", "r²SCAN single point (12 atoms, 54 k-points): 4 s on 4 vCPUs (AMD EPYC).", "r²SCAN ΔSCF core-level binding energy from a ground state and a spin-polarised core-hole run, 2 runs (72 atoms, 9 k-points): 75 to 81 s each on 16 vCPUs (AMD EPYC).", "Together these used 14 vCPU-hours."]}}